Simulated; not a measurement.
{"formula": "CaWB4", "space_group": "P6/mmm", "property": "Bader charges", "method": {"name": "r²SCAN, with Bader's analysis of the density", "program": "our DFT code", "known_error": "In our tests on over 100 crystals, our DFT code's and VASP's mean charges of an element differed by 0.01 e in the median, and by about 0.3 e at most, in perchlorates, where our DFT code's match a calculation with all the electrons."}, "notes": ["A Bader charge is not an oxidation state: in a salt it's usually smaller, and in an alloy it also counts how the atoms share the space.", "Our own script averages the atoms' charges, and gives any maximum of the density on a bond between two like atoms of a non-metal or metalloid to those atoms.", "Electrons between the atoms, as in an electride, count as an atom's unless the density has a maximum there.", "The values leave out spin–orbit coupling."], "values": {"mean_charges_e": {"Ca": 1.18, "W": 1.25, "B": -0.61}, "mean_basin_volumes_Å3": {"Ca": 11.7, "W": 12.1, "B": 9.0}}, "structure": {"cell": {"a": 3.058, "c": 7.393}, "sites": [["Ca", "1a", 0, 0, 0], ["W", "1b", 0, 0, 0.5], ["B", "4h", "1/3", "2/3", 0.2776]], "relaxed_in": "r²SCAN", "starting_structure": "a calculated one from the Open Quantum Materials Database"}, "ground_state": {"method": "r²SCAN", "program": "our DFT code", "energy_above_hull_meV_per_atom": 83, "magnetic_order": "none"}, "run_times": {"this_property": ["Our DFT code, r²SCAN single point with Bader charges (6 atoms, 1,792 k-points): 18 s on 4 vCPUs (Intel Xeon)."]}}